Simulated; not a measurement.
{"formula": "CaWBO5", "space_group": "C2/c", "property": "effective masses", "method": {"name": "r²SCAN+U without spin–orbit coupling or phonons, as the bare bands' conductivity masses, averaged over each edge's carriers at 300 K", "program": "The DFT code and BoltzTraP2 26.3.1"}, "notes": ["A carrier's mass is the harmonic mean over directions.", "The distance to the next band is the least at one k-point, among the states within 0.1 eV of the edge.", "Spin–orbit coupling on its heavy atoms can change the masses markedly.", "The moments are held in their order, which a real crystal may have lost at 300 K. Another order, even of nearly the same energy, can halve or double a heavy mass.", "These masses can depend strongly on the U, and with the same U two codes differed by a quarter in one of our tests. Real carriers in such a crystal may hop as small polarons, which are left out.", "The remaining notes are on the crystal's structure and ground state.", "The gap in r²SCAN+U may be too narrow, but a U on Mo or W can also open a gap in a crystal that is really a metal.", "The magnetic orders were compared without spin–orbit coupling, which is strong on W, and can change which is lowest.", "r²SCAN+U can choose the wrong magnetic order, or give one to a crystal that really has none.", "A U can give moments to a compound with one d electron that really has none, as it does the metal SrVO₃, and VO₂, whose ions really pair."], "caution": "Some of these results are doubtful; see the notes after them.", "structure": {"cell": {"a": 6.366, "b": 8.403, "c": 7.167, "beta": 114.35}, "sites": [["Ca", "4e", 0, 0.3418, 0.25], ["W", "4a", 0, 0, 0], ["B", "4e", 0, 0.6871, 0.25], ["O", "4e", 0, 0.0763, 0.25], ["O", "8f", 0.0972, 0.2156, 0.6311], ["O", "8f", 0.1796, 0.4232, 0.8953]], "relaxed_in": "r²SCAN+U (U = 3 eV on W)", "starting_structure": "a calculated one from the Alexandria database"}, "values": {"electron_mass_mₑ": 1.9, "electron_masses_by_direction_mₑ": {"at 4° from c": 0.99, "at 4° from the normal to the bc plane": 2.5, "along b": 5.5}, "electron_density_of_states_mass_mₑ": 2.5, "effective_density_of_conduction_states_at_300_K_per_cm3": 1e+20, "distance_to_the_next_conduction_band_of_its_spin_eV": 0.0, "hole_mass_mₑ": 3.2, "hole_masses_by_direction_mₑ": {"at 10° from c": 1.5, "at 10° from the normal to the bc plane": 4.1, "along b": 36}, "hole_density_of_states_mass_mₑ": 7.7, "effective_density_of_valence_states_at_300_K_per_cm3": 5.4e+20, "distance_to_the_next_valence_band_of_its_spin_eV": 0.0}, "ground_state": {"method": "r²SCAN+U", "program": "dft", "energy_above_hull_meV_per_atom": 110, "magnetic_order": "antiferromagnetic"}, "notes_on_the_results": {"notes": ["The magnetic cell is twice as large as the crystal's primitive cell. That folds the bands, so the next band can be the same one, brought from another wavevector.", "The remaining notes are on the crystal's structure and ground state.", "The lowest calculated mixture of competing phases rests on the fitted energy of W, with which that metal's compounds are usually off by 0.1 eV for each of its atoms, and seldom by over 0.3. Alloys and other metal-rich compounds of W are left out in r²SCAN+U, and one of them might lower the mixture."], "on_the_method": {"known_error": "We have no test on magnets or on bands as narrow as its holes', whose masses depend strongly on the functional and the U, and whose real carriers often hop as small polarons."}}, "run_times": {"this_property": ["r²SCAN+U single point with band energies, 7 runs (32 atoms, 120 k-points, spin-polarised): from 19 s (bands at 1 k-point) to 83 s (bands at 320 k-points) on 16 vCPUs (AMD EPYC), summing to 6.9 min.", "BoltzTraP2, band interpolation and Boltzmann transport (32 atoms, 10 bands, 693 irreducible k-points): 27 s on 4 vCPUs (AMD EPYC).", "Together these used 1.9 vCPU-hours."]}}